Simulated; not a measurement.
{"formula": "GaAl3N4", "space_group": "Pm", "property": "relaxed structure and formation energy", "method": {"name": "r²SCAN", "program": "dft", "known_error": "On compounds other than oxides and halides in our tests, it missed measured formation enthalpies by 0.06 eV per atom and volumes by 1.6% on average. Its competing phases and elements may have used one too. Put on one zero, their energies agreed within 0.13 meV per atom in nine of ten, but about one magnetic run in fifty ended in another state."}, "notes": ["A learned potential took the relaxation's first steps, and DFT finished it. No distortion of lower symmetry was looked for, except any that an order of spins or orbitals brings, so the crystal may be unstable against one.", "The hull is built from a list of measured and predicted phases of these elements, in the same method. Most of those were relaxed by a learned potential and then loosely by DFT, which in a few left the potential's cell as it was.", "A label such as Al1 counts that element's sites, in the structure's order.", "The formation energy is relative to α-Ga, fcc Al and N₂ molecules.", "The relaxed crystal is itself among the listed phases, one from the Materials Project.", "The gap in r²SCAN is typically 20 to 30% too narrow, by our tests."], "caution": "Some of these results are doubtful; see the notes after them.", "values": {"formation_energy_eV_per_atom": -1.382, "energy_above_hull_meV_per_atom": 4, "cohesive_energy_eV_per_atom": 5.48, "band_gap_eV": 4.15, "gap_is_direct": true, "least_direct_gap_eV": 4.15, "density_g_per_cm3": 4.03, "volume_Å3_per_atom": 10.65, "magnetic_order": "none", "dimensions_of_bonding": 3, "is_polar": true, "nearest_neighbours_Å": {"Al–N": 1.88, "Ga–N": 1.93}, "neighbours": {"Ga": "4 N (2 at 1.93, 1 at 1.94 and 1 at 1.96 Å) [GaN₄ tetrahedron]", "Al1, Al2 and Al3": "4 N at 1.88 to 1.90 Å [AlN₄ tetrahedron]", "N1 and N2": "3 Al at 1.89 to 1.90 Å and 1 Ga at 1.94 to 1.96 Å", "N3": "4 Al at 1.90 Å", "N4": "2 Al at 1.88 and 1.89 Å and 2 Ga at 1.93 Å"}, "shortest_distances_of_other_pairs_Å": {"Al–Al": 3.09, "Ga–Al": 3.09, "Ga–Ga": 3.13}, "lowest_mixture_of_other_formulas": [{"formula": "AlN", "space_group": "P6_3mc", "share_of_atoms": 0.75, "formation_energy_eV_per_atom": -1.631, "structure_is_from": "the Materials Project"}, {"formula": "GaN", "space_group": "P6_3mc", "share_of_atoms": 0.25, "formation_energy_eV_per_atom": -0.653, "structure_is_from": "the Materials Project"}], "energy_above_that_mixture_meV_per_atom": 4}, "measured": ["Measured on Al0.75Ga0.25N (alloy, wurtzite, P63mc): band gap 5.25 eV (film, 300 K, deep-UV photoluminescence)."], "structure": {"cell": {"a": 5.038, "b": 3.125, "c": 5.411, "beta": 90.04}, "sites": [["Ga", "1a", 0, 0, 0], ["Al", "1a", 0.4985, 0, 0.3346], ["Al", "1b", 0.4988, 0.5, 0.8313], ["Al", "1b", 0.9992, 0.5, 0.4989], ["N", "1a", 0.3888, 0, 0.9999], ["N", "1a", 0.8761, 0, 0.3403], ["N", "1b", 0.3768, 0.5, 0.4991], ["N", "1b", 0.8741, 0.5, 0.8255]], "relaxed_in": "r²SCAN", "before_relaxation": {"source": "a calculated one from the Materials Project", "space_group": "Pm", "cell": {"a": 5.038, "b": 3.125, "c": 5.411, "beta": 90.04}, "sites": [["Ga", "1a", 0, 0, 0], ["Al", "1a", 0.4988, 0, 0.3346], ["Al", "1b", 0.499, 0.5, 0.8312], ["Al", "1b", 0.9996, 0.5, 0.4989], ["N", "1a", 0.3896, 0, 0.9999], ["N", "1a", 0.8762, 0, 0.3409], ["N", "1b", 0.3771, 0.5, 0.499], ["N", "1b", 0.8738, 0.5, 0.8249]]}}, "notes_on_the_results": {"notes": ["Through its 4 N, Ga shares corners with 2 Ga (Ga–N–Ga 108°) and 10 Al. Through its 4 N, Al1 shares corners with 2 Ga and 10 Al (Al–N–Al 109 to 112°). Through their 4 N, Al2 and Al3 each share corners with 4 Ga and 8 Al (Al–N–Al 109 to 112°).", "Another structure of this formula, one from Alexandria in space group Pmn2_1, lies 3 meV per atom below the crystal, which counts as a tie, and has nearly the same volume.", "No moments survive from a start with parallel spins.", "The band gap is direct, at Γ."]}, "run_times": {"relaxation_and_ground_state": ["r²SCAN single point, 2 runs (8 atoms): 8 s (108 k-points, spin-polarised) and 10 s (450 k-points) on 4 vCPUs.", "r²SCAN relaxation (8 atoms, 108 k-points, 4 steps): 4 s on 4 vCPUs (AMD EPYC 9R45).", "r²SCAN single point with band energies, 2 runs (8 atoms, 108 k-points): 6 s (bands at 5 k-points) and 9 s (bands at 192 k-points) on 4 vCPUs (Intel Xeon 6975P-C).", "Together these used 2.5 vCPU-minutes."]}}